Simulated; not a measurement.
{"formula": "Sr2BiSbO6", "space_group": "C2/m", "property": "large polarons", "method": {"name": "r²SCAN, by Fröhlich's model and Feynman's solution of it, from the band masses, the Born charges and the vibrations at Γ", "program": "dft", "known_error": "In our tests on six simple semiconductors and halides, the electrons' coupling lay within 20% of the value that follows from measurements in five (listed by Devreese, arXiv:cond-mat/0004497) and was half of it in CuCl (whose measured phonon we took from memory), and holes, edges of d or f bands and compounds of Pb, Bi or Po weren't tested."}, "notes": ["Spin–orbit coupling is left out. Where an edge is made of the levels of Bi or Sb, other than s levels, it can change that carrier's mass severalfold, and the other values change with the mass.", "Masses are in electron masses, at the polar phonons' energy from each band edge, and α is the Fröhlich coupling. The model leaves out short-range forces, which can trap a carrier whatever its α.", "Here k is in the reciprocal vectors of the cell that is given.", "The remaining notes are on the crystal's structure and ground state.", "With spin–orbit coupling a gap in r²SCAN is usually too narrow, so it needn't be nearer the real one than the gap without."], "structure": {"cell": {"a": 10.149, "b": 5.91, "c": 5.977, "beta": 124.51}, "sites": [["Sr", "4i", 0.246, 0, 0.7297], ["Bi", "2a", 0, 0, 0], ["Sb", "2d", 0, 0.5, 0.5], ["O", "4i", 0.2732, 0, 0.173], ["O", "8j", 0.0576, 0.2641, 0.3309]], "relaxed_in": "r²SCAN", "starting_structure": "a calculated one from the Alexandria database"}, "values": {"electron_frohlich_coupling": 1.91, "electron_polaron_binding_meV": 110, "electron_polaron_mass_m_e": 0.64, "hole_frohlich_coupling": 3.41, "hole_polaron_binding_meV": 202, "hole_polaron_mass_m_e": null, "mean_longitudinal_polar_phonon_meV": 56}, "ground_state": {"method": "r²SCAN", "program": "dft", "energy_above_hull_meV_per_atom": 18, "magnetic_order": "none"}, "notes_on_the_results": {"notes": ["ε∞ is 4.61 and ε₀ is 27.8, and 1/ε∞ − 1/ε₀, as a mean over directions, is 0.180. The longitudinal polar modes that screen most lie between 26 and 83 meV. One mean stands for them only roughly.", "Electrons, at the zone-boundary point k = (0, 0, 0.5): the conductivity mass is 0.44, and α uses ⟨√m⟩² = 0.44. Summed over the polar modes, α is 1.91, and with a mean phonon of 56 meV the length √(ħ/2mω) is 12.4 Å. The polaron is bound by 110 meV, and its mass is 0.64. Another valley at a point near k = (1, 0, −0.5), 0.08 eV further from the gap, is left out.", "Holes, at the zone-boundary point k = (0.5, 0.5, −0.5): the conductivity mass is 1.1, and α uses ⟨√m⟩² = 1.4. Summed over the polar modes, α is 3.41, and with a mean phonon of 57 meV the length √(ħ/2mω) is 6.9 Å. The polaron is bound by 202 meV, and its mass is 3.1. With the band's anisotropy, the coupling adds to the polaron's mass, to first order, as α = 4.77 would in a round band. By direction and band, the masses run from about 0.44 to 11 or more, so one mass stands for them only roughly. The band is no ellipsoid, and by a rough estimate its warping could change the polaron's mass by over a fifth. So the polaron's mass counts as no value.", "Each band within 0.12 eV of an edge is calculated out to 0.4 Å⁻¹ from it, and interpolated smoothly between the calculated directions. The conductivity mass is from the carriers' mean squared speed in those bands, by Boltzmann's weights. Their kT is set to two fifths of the phonons' energy, so that a parabolic band's current would be carried at that energy.", "For the coupling and the range of masses, a band is taken as a parabola in each direction, which understates α and the polaron's mass where it flattens further out. Where it doesn't reach the phonons' energy, the parabola is fitted where it comes nearest to that, and is rough. In the coupling, a split-off band counts by its Boltzmann factor at 300 K, or is left out if it's over 0.04 eV away and flat in some direction. A polaron's mass is the conductivity mass times the factor that Feynman's whole solution gives for the ellipsoid that best fits its band.", "The remaining notes are on the crystal's structure and ground state.", "Another structure of this formula, one from Alexandria in space group P2_1/c, lies 13 meV per atom below the crystal.", "Without spin–orbit coupling, a wide gap in r²SCAN of an oxide of Bi is typically within about 10% of the measured edge of absorption."]}, "run_times": {"this_property": ["r²SCAN DFPT Γ-point phonons, permittivity and Born charges with their ground state (10 atoms, 4×4×4 k-mesh, further k-points of its own for the field's response): 26 s on 16 vCPUs (Intel Xeon).", "r²SCAN single point with band energies, 4 runs (10 atoms, 4×4×4 k-mesh): from 8 s (bands at 20 k-points) to 17 s (bands at 105 k-points) on 4 vCPUs (Intel Xeon), summing to 49 s.", "r²SCAN single point with band energies (10 atoms, 4×4×4 k-mesh, bands at 189 k-points): 10 s on 16 vCPUs (Intel Xeon).", "r²SCAN single point with band energies (10 atoms, 4×4×4 k-mesh, bands at 190 k-points): 22 s on 4 vCPUs (Intel Xeon).", "Together these used 14 vCPU-minutes."]}}